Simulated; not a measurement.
{"formula": "Ca2Au7Al3", "space_group": "P2/m", "property": "plasma frequency and Fermi velocity", "method": {"name": "r²SCAN", "program": "The DFT code and BoltzTraP2 26.3.1", "known_error": "In our tests on 28 metals, its plasma frequencies missed the measured ones by 13% in the median and were mostly too high, most of all in the magnets Fe and FeSn, at 1.7 and 2.6 times the measured."}, "notes": ["BoltzTraP2 interpolated the bands from 5007 irreducible k-points. The sums over the Fermi surface are at 300 K, without spin–orbit coupling. The plasma frequency is Drude's, unscreened. All electrons are taken to have one mean free path λ, which isn't calculated. Correlations that make electrons heavier are left out."], "values": {"plasma_frequency_eV": 5.52, "rms_fermi_velocity_1e5_m_per_s": 7.91, "resistivity_times_mean_free_path_1e-16_ohm_m2": 13.8, "lowest_plasma_frequency_eV": 4.76, "highest_plasma_frequency_eV": 6.36, "resistivity_times_mean_free_path_along_best_axis_1e-16_ohm_m2": 11.2, "resistivity_times_mean_free_path_along_worst_axis_1e-16_ohm_m2": 17.2}, "structure": {"cell": {"a": 5.732, "b": 4.444, "c": 9.223, "beta": 90.12}, "sites": [["Ca", "2m", 0.2334, 0, 0.7557], ["Au", "1b", 0, 0.5, 0], ["Au", "1e", 0.5, 0.5, 0], ["Au", "1f", 0, 0.5, 0.5], ["Au", "2m", 0.2559, 0, 0.1012], ["Au", "2m", 0.2902, 0, 0.4108], ["Al", "1h", 0.5, 0.5, 0.5], ["Al", "2n", 0.2355, 0.5, 0.2485]], "relaxed_in": "r²SCAN", "starting_structure": "a calculated one, made by putting other elements into a structure from the Materials Project or the Crystallography Open Database and relaxing it with the learned potential PET-OMat"}, "ground_state": {"method": "r²SCAN", "program": "dft", "energy_above_hull_meV_per_atom": 62, "magnetic_order": "none"}, "notes_on_the_results": {"notes": ["The plasma frequency is 6.36 eV along b, 5.33 at 5° from the normal to the ab plane and 4.76 at 5° from a, with a root mean square of 5.52. On their own k-mesh, these sums have 0.37 states per eV and atom at the Fermi level.", "The resistivity times λ is 11.2 × 10⁻¹⁶ Ω m² along b, 14.2 at 5° from the normal to the ab plane and 17.2 at 5° from a, with a harmonic mean of 13.8."]}, "run_times": {"this_property": ["r²SCAN single point with band energies, 15 runs (12 atoms, 180 k-points): from 14 s (bands at 95 k-points) to 34 s (bands at 320 k-points) on 16 vCPUs (AMD EPYC), summing to 6.7 min.", "BoltzTraP2, band interpolation and Boltzmann transport, 4 runs (12 atoms, 7 bands): from 7 s (95 irreducible k-points) to 19 s (1,782 irreducible k-points) on 4 vCPUs (Intel Xeon), summing to 45 s.", "BoltzTraP2, band interpolation and Boltzmann transport (12 atoms, 7 bands, 5,007 irreducible k-points): 61 s on 32 vCPUs (AMD EPYC).", "Together these used 2.4 vCPU-hours."]}}